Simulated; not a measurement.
{"formula": "TaCrB3", "space_group": "Cmcm", "property": "plasma frequency and Fermi velocity", "method": {"name": "r²SCAN", "program": "The DFT code and BoltzTraP2 26.3.1", "known_error": "In our tests on 28 metals, its plasma frequencies missed the measured ones by 13% in the median and were mostly too high, most of all in the magnets Fe and FeSn, at 1.7 and 2.6 times the measured."}, "notes": ["BoltzTraP2 interpolated the bands from 2300 irreducible k-points. The sums over the Fermi surface are at 300 K, without spin–orbit coupling, averaged over magnetic domains. The plasma frequency is Drude's, unscreened. All electrons are taken to have one mean free path λ, which isn't calculated. Correlations that make electrons heavier are left out.", "These are the figures of the magnetic order that is given, and can change much with that order.", "The remaining notes are on the crystal's structure and ground state.", "r²SCAN puts the magnetic metals Cr, Fe and Co too low in energy beside many of their compounds, so one that has been made can seem unstable, most of all where that element is among its competing phases.", "A non-collinear magnetic order, of which none was calculated, may be lower.", "r²SCAN can give a metal moments that are too large, or that the real one lacks, and can choose the wrong order."], "structure": {"cell": {"a": 3.237, "b": 18.404, "c": 3.025}, "sites": [["Ta", "4c", 0, 0.0736, 0.25], ["Cr", "4c", 0, 0.795, 0.25], ["B", "4c", 0, 0.3755, 0.25], ["B", "4c", 0, 0.4755, 0.25], ["B", "4c", 0, 0.6758, 0.25]], "relaxed_in": "r²SCAN", "starting_structure": "a calculated one from the Alexandria database"}, "values": {"plasma_frequency_eV": 2.82, "rms_fermi_velocity_1e5_m_per_s": 2.67, "resistivity_times_mean_free_path_1e-16_ohm_m2": 18.9, "lowest_plasma_frequency_eV": 2.72, "highest_plasma_frequency_eV": 2.97, "resistivity_times_mean_free_path_along_best_axis_1e-16_ohm_m2": 17.3, "resistivity_times_mean_free_path_along_worst_axis_1e-16_ohm_m2": 20.2}, "ground_state": {"method": "r²SCAN", "program": "dft", "energy_above_hull_meV_per_atom": 13, "magnetic_order": "antiferromagnetic"}, "notes_on_the_results": {"notes": ["The plasma frequency is 2.97 eV along a, 2.77 along b and 2.72 along c, with a root mean square of 2.82. On their own k-mesh, these sums have 0.38 states per eV and atom at the Fermi level.", "The resistivity times λ is 17.3 × 10⁻¹⁶ Ω m² along a, 19.4 along b and 20.2 along c, with a harmonic mean of 18.9."]}, "run_times": {"this_property": ["r²SCAN single point with band energies, 10 runs (20 atoms, 800 k-points, spin-polarised): from 41 s (bands at 305 k-points) to 73 s (bands at 767 k-points) on 16 vCPUs (AMD EPYC), summing to 9.2 min.", "BoltzTraP2, band interpolation and Boltzmann transport, 4 runs (20 atoms, 12 bands): from 4 s (305 irreducible k-points) to 31 s (2,300 irreducible k-points) on 4 vCPUs (AMD EPYC), summing to 47 s.", "Together these used 2.5 vCPU-hours."]}}